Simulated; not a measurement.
{"series": "Binding of L, with a charge of −1, to give V(III) with 2 × L, at a net charge of +1", "what_changes": "the ligand L", "about": "These values are gathered from the members' own records, and the series may have further members that aren't given here. A pair of members is compared in the methods that have both. The methods disagree on it if two put it in opposite orders, each by more than any stated margin, and it's otherwise too close to tell if one is within that margin. Signs are counted likewise. A percentage is null where the mean size is within the margin. Agreement between methods doesn't show that they're right.", "quantities": [{"quantity": "log₁₀ K of binding, with 12 outer waters", "methods_and_checks": ["Single points in def2-TZVPD and SMD water, with any CCSD(T) in a local approximation (DLPNO) and near its basis limit, on B3LYP-D4's structures and vibrations of the lowest forms that a learned potential proposed, at 25 °C. Any CCSD(T) has ωB97M-V's outer waters. All methods share their arrangements, which scatter by about 6 kJ/mol a solute, so small differences between members may be chance. Against 553 binding constants that were measured, or follow from measured constants, ωB97M-V's values with 12 outer waters were 2.5 powers of ten off on average (50% of their mean size), with a mean error of +1.8. The other methods' average misses were: PBE0-D3(BJ) 3.3, r²SCAN-D4 2.9, CCSD(T) 2.5 (on 131). Between like-charged cases that differ only in the ion or the ligand, the 2741 changes were off by 67% of their measured mean size, and 92% of the 1754 of a power of ten or more had the right sign. Within one oxidation state, the 2708 changes were off by 67% of their measured mean size, and 92% of the 1736 of a power of ten or more had the right sign. The check of ωB97M-V, whose marks were 2 powers of ten, 50% and 85%, was missed."], "members": [{"member": "chloride, as Cl⁻", "note": "[VCl(H₂O)₅]²⁺ + Cl⁻ ⇌ [VCl₂(H₂O)₄]⁺ + H₂O.", "ωB97M-V": -1.5, "PBE0-D3(BJ)": -2.2, "r²SCAN-D4": -1.5}, {"member": "fluoride, as F⁻", "note": "[VF(H₂O)₅]²⁺ + F⁻ ⇌ [VF₂(H₂O)₄]⁺ + H₂O.", "ωB97M-V": 5.7, "PBE0-D3(BJ)": 5.8, "r²SCAN-D4": 6.0}], "agreement": {"margin": 0.5, "all methods": {"on_each_member's_sign": {"agree": 2, "disagree": 0}, "on_each_pair's_order": {"agree": 1, "disagree": 0}}, "PBE0-D3(BJ) against ωB97M-V": {"on_each_member's_sign": {"agree": 2, "disagree": 0}, "on_each_pair's_order": {"agree": 1, "disagree": 0}, "mean_difference": -0.3, "mean_absolute_difference_as_percent_of_the_mean_size": 11.1, "mean_absolute_difference_in_changes_between_members_as_percent_of_their_mean_size": 11.1}, "r²SCAN-D4 against ωB97M-V": {"on_each_member's_sign": {"agree": 2, "disagree": 0}, "on_each_pair's_order": {"agree": 1, "disagree": 0}, "mean_difference": 0.15, "mean_absolute_difference_as_percent_of_the_mean_size": 4.2, "mean_absolute_difference_in_changes_between_members_as_percent_of_their_mean_size": 4.2}}}, {"quantity": "log₁₀ K of binding, with no outer waters", "methods_and_checks": ["Single points in def2-TZVPD and SMD water, with any CCSD(T) in a local approximation (DLPNO) and near its basis limit, on B3LYP-D4's structures and vibrations of the lowest forms that a learned potential proposed, at 25 °C. Each species' form was chosen by ωB97M-V, allowing for outer waters, and so needn't be its lowest without them, or in another method. Against 553 binding constants that were measured, or follow from measured constants, ωB97M-V's values with no outer waters were 9.3 powers of ten off on average (185% of their mean size), with a mean error of +9.3. The other methods' average misses were: PBE0-D3(BJ) 10.0, r²SCAN-D4 10.1, LC-ωPBE-D3(BJ) 10.4, CCSD(T) 9.1 (on 188). Between like-charged cases that differ only in the ion or the ligand, the 2741 changes were off by 121% of their measured mean size, and 93% of the 1754 of a power of ten or more had the right sign. Within one oxidation state, the 2708 changes were off by 120% of their measured mean size, and 93% of the 1736 of a power of ten or more had the right sign. The check of ωB97M-V, whose marks were 2 powers of ten, 50% and 85%, was missed."], "members": [{"member": "chloride, as Cl⁻", "note": "[VCl(H₂O)₅]²⁺ + Cl⁻ ⇌ [VCl₂(H₂O)₄]⁺ + H₂O.", "ωB97M-V": 7.9, "PBE0-D3(BJ)": 8.7, "r²SCAN-D4": 8.7, "LC-ωPBE-D3(BJ)": 8.4}, {"member": "fluoride, as F⁻", "note": "[VF(H₂O)₅]²⁺ + F⁻ ⇌ [VF₂(H₂O)₄]⁺ + H₂O.", "ωB97M-V": 21.8, "PBE0-D3(BJ)": 21.8, "r²SCAN-D4": 23.3, "LC-ωPBE-D3(BJ)": 21.0}], "agreement": {"margin": 0.5, "all methods": {"on_each_member's_sign": {"agree": 2, "disagree": 0}, "on_each_pair's_order": {"agree": 1, "disagree": 0}}, "PBE0-D3(BJ) against ωB97M-V": {"on_each_member's_sign": {"agree": 2, "disagree": 0}, "on_each_pair's_order": {"agree": 1, "disagree": 0}, "mean_difference": 0.4, "mean_absolute_difference_as_percent_of_the_mean_size": 2.7, "mean_absolute_difference_in_changes_between_members_as_percent_of_their_mean_size": 5.8}, "r²SCAN-D4 against ωB97M-V": {"on_each_member's_sign": {"agree": 2, "disagree": 0}, "on_each_pair's_order": {"agree": 1, "disagree": 0}, "mean_difference": 1.15, "mean_absolute_difference_as_percent_of_the_mean_size": 7.7, "mean_absolute_difference_in_changes_between_members_as_percent_of_their_mean_size": 5.0}, "LC-ωPBE-D3(BJ) against ωB97M-V": {"on_each_member's_sign": {"agree": 2, "disagree": 0}, "on_each_pair's_order": {"agree": 1, "disagree": 0}, "mean_difference": -0.15, "mean_absolute_difference_as_percent_of_the_mean_size": 4.4, "mean_absolute_difference_in_changes_between_members_as_percent_of_their_mean_size": 9.4}}}, {"quantity": "the product's shortest bond from the centre to that ligand, in Å", "methods_and_checks": ["B3LYP-D4 in C-PCM water, with no outer waters. Each species' form was chosen by ωB97M-V, allowing for outer waters, and so needn't be its lowest without them, or in another method."], "members": [{"member": "chloride, as Cl⁻", "note": "In [VCl₂(H₂O)₄]⁺.", "B3LYP-D4": 2.338}, {"member": "fluoride, as F⁻", "note": "In [VF₂(H₂O)₄]⁺.", "B3LYP-D4": 1.83}]}]}